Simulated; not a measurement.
{"formula": "MgSiN2", "space_group": "Pna2_1", "property": "Seebeck coefficient against doping and temperature", "of": {"carriers": "electrons"}, "method": {"name": "Boltzmann equation at a constant relaxation time, on HSE06's bands with spin–orbit coupling, as our own script fitted them to its levels and r²SCAN's", "program": "The DFT code and BoltzTraP2 26.3.1", "known_error": "In our only tests with gaps over 1 eV in r²SCAN, on three oxides and TiCoSb, whose gaps reach 2.2 eV, it fell short of all 14 measured coefficients, typically by a third."}, "notes": ["BoltzTraP2 interpolated the bands from 255 k-points that symmetry leaves distinct, and misses further points near the edges by about 2 meV.", "Each mass is that of one parabolic band with as many electrons and the same conductivity or Seebeck coefficient.", "The values without an axis are for grains of all orientations side by side.", "While one sign of carrier conducts, the coefficient depends on how the relaxation time changes with energy, and not on its length. The second set of values has scattering in proportion to the density of states, which in doped crystals missed measurements by more, nearly always falling short, and sometimes had the wrong sign.", "The highest power factor is sought among the dopings of 10¹⁷ to 10²¹ per cm³ that give the coefficient the carriers' own sign, and leave the Fermi level within 0.5 eV of the gap.", "Doping only moves the Fermi level in the static crystal's bands, which is crude at 10²¹ per cm³. Phonon drag and polarons are left out, and whether the crystal can be so doped or so heated isn't calculated.", "The remaining notes are on the crystal's structure and ground state.", "The gap in r²SCAN is typically 20 to 30% too narrow, by our tests."], "caution": "Some of these results are doubtful; see the notes after them.", "structure": {"cell": {"a": 5.271, "b": 6.454, "c": 4.985}, "sites": [["Mg", "4a", 0.0846, 0.1228, 0], ["Si", "4a", 0.0701, 0.6255, 0.0124], ["N", "4a", 0.0484, 0.5953, 0.3594], ["N", "4a", 0.1094, 0.1557, 0.423]], "relaxed_in": "r²SCAN", "starting_structure": "a calculated one from the Materials Project"}, "values": {"net_doping_per_cm3": [1e+18, 1e+19, 1e+20, 1e+21], "seebeck_coefficient_microvolt_per_K": {"300 K": [-364, -178, -51, null], "600 K": [-454, -260, -97, null], "900 K": [-508, -312, -135, null]}, "seebeck_coefficient_with_scattering_by_density_of_states_microvolt_per_K": {"300 K": [-314, -136, -29, null], "600 K": [-404, -212, -61, null], "900 K": [-455, -260, -90, null]}, "seebeck_coefficient_by_axis_microvolt_per_K": {"a": {"300 K": [-363, -177, -51, null], "600 K": [-453, -259, -96, null], "900 K": [-506, -310, -133, null]}, "b": {"300 K": [-364, -178, -52, null], "600 K": [-454, -261, -98, null], "900 K": [-508, -313, -136, null]}, "c": {"300 K": [-364, -178, -51, null], "600 K": [-454, -260, -98, null], "900 K": [-508, -313, -137, null]}}, "conductivity_over_relaxation_time_1e18_per_ohm_m_s": {"300 K": [0.076, 0.75, 6.9, null], "600 K": [0.073, 0.72, 6.8, null], "900 K": [0.07, 0.69, 6.6, null]}, "conductivity_over_relaxation_time_by_axis_1e18_per_ohm_m_s": {"a": {"300 K": [0.074, 0.73, 6.7, null], "600 K": [0.071, 0.7, 6.5, null], "900 K": [0.068, 0.67, 6.3, null]}, "b": {"300 K": [0.078, 0.77, 7.2, null], "600 K": [0.075, 0.75, 7.1, null], "900 K": [0.073, 0.72, 6.8, null]}, "c": {"300 K": [0.075, 0.74, 6.9, null], "600 K": [0.072, 0.72, 6.7, null], "900 K": [0.069, 0.69, 6.5, null]}}, "fermi_level_above_the_conduction_band_bottom_eV": {"300 K": [-0.04, 0.03, 0.2, null], "600 K": [-0.14, -0.01, 0.19, null], "900 K": [-0.26, -0.08, 0.17, null]}, "conductivity_mass_in_electron_masses": {"300 K": [0.37, 0.38, 0.41, null], "600 K": [0.39, 0.39, 0.42, null], "900 K": [0.4, 0.41, 0.43, null]}, "seebeck_mass_in_electron_masses": {"300 K": [0.36, 0.37, 0.37, null], "600 K": [0.37, 0.37, 0.38, null], "900 K": [0.37, 0.37, 0.38, null]}, "highest_power_factor_over_relaxation_time_1e10_W_per_m_K2_s": {"300 K": 2.5, "600 K": 6.8, "900 K": 12}, "doping_at_that_power_factor_per_cm3": {"300 K": 2e+19, "600 K": 5e+19, "900 K": 1e+20}, "seebeck_coefficient_at_that_power_factor_microvolt_per_K": {"300 K": -130, "600 K": -136, "900 K": -138}, "gap_of_these_bands_eV": 5.53}, "ground_state": {"method": "r²SCAN", "program": "dft", "energy_above_hull_meV_per_atom": 0, "magnetic_order": "none"}, "notes_on_the_results": {"notes": ["The bands are r²SCAN's, corrected by a fit to HSE06's own levels at 48 k-points. Near the edges the fit misses a point that is left out of it by about 2 meV, on average.", "The bands have a gap of 5.53 eV, against a gap of 4.76 eV in r²SCAN with spin–orbit coupling.", "Within 0.3 eV of their bottom, the conduction bands have minima at Γ (one valley).", "A null Seebeck coefficient at one doping is where the Fermi level would lie over 0.5 eV beyond the gap, which wasn't calculated.", "The remaining notes are on the crystal's structure and ground state.", "Learned potentials relaxed some other structures of this formula and put them higher, and DFT didn't calculate them, so one may still be lower."]}, "run_times": {"this_property": ["r²SCAN+SOC single point with band energies, 5 runs (16 atoms, 72 k-points): from 15 s (bands at 10 k-points) to 54 s (bands at 146 k-points) on 16 vCPUs (AMD EPYC), summing to 2.5 min.", "Gaussian-process model of a hybrid's correction to the bands, 3 runs: 2 to 3 s each on 4 vCPUs (AMD EPYC), summing to 7 s.", "HSE06+SOC single point with band energies, 2 runs (16 atoms, 24 k-points, light settings): 4.2 min (bands at 21 k-points) and 6.3 min (bands at 17 k-points) on 16 vCPUs (AMD EPYC).", "BoltzTraP2, band interpolation and Boltzmann transport (16 atoms, 18 bands, 255 irreducible k-points): 7 s on 4 vCPUs (AMD EPYC).", "BoltzTraP2, band interpolation and search for valleys (16 atoms, 18 bands, 255 irreducible k-points): 4 s on 4 vCPUs (AMD EPYC).", "Together these used 3.5 vCPU-hours."]}}